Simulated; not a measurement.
{"formula": "BaZn3Sb3", "space_group": "P6_3/m", "property": "electric field gradients and quadrupole couplings", "method": {"name": "r²SCAN+rVV10", "program": "dft", "known_error": "In our tests on 74 crystals, 83 quadrupole couplings of various elements lay typically 10% from the measured ones, and within 25% four times in five, though small ones can be far off."}, "notes": ["The gradients are for atoms at rest. Vzz is the tensor's principal value of largest size. A coupling is the size of eQVzz/h, for the isotope's tabulated quadrupole moment Q (Stone, IAEA, INDC(NDS)-0833, 2021).", "Spin–orbit coupling is left out, which can move the gradients at and beside Sb. In our tests it moved some heavy elements' by next to nothing, and Bi's in Bi₂Se₃ by over half."], "caution": "Some of these results are doubtful; see the notes after them.", "values": {"sites": {"Ba": {"Vzz_1e21_V_per_m2": -5.39, "asymmetry": 0.0, "isotope": "137Ba", "quadrupole_coupling_size_MHz": 30.8, "highest_NQR_line_MHz": 15.4}, "Zn": {"Vzz_1e21_V_per_m2": 2.36, "asymmetry": 0.49, "isotope": "67Zn", "quadrupole_coupling_size_MHz": 6.96, "highest_NQR_line_MHz": 2.0}, "Sb": {"Vzz_1e21_V_per_m2": 10.1, "asymmetry": 0.31, "Vzz_axis": "at right angles to c", "isotope": "121Sb", "quadrupole_coupling_size_MHz": 132, "highest_NQR_line_MHz": 38.9}}}, "structure": {"cell": {"a": 10.4, "c": 4.574}, "sites": [["Ba", "2c", "1/3", "2/3", 0.25], ["Zn", "6h", 0.4044, 0.0625, 0.25], ["Sb", "6h", 0.3975, 0.3144, 0.25]], "relaxed_in": "r²SCAN+rVV10", "starting_structure": "a calculated one from the Alexandria database"}, "ground_state": {"method": "r²SCAN+rVV10", "program": "dft", "energy_above_hull_meV_per_atom": 103, "magnetic_order": "none"}, "notes_on_the_results": {"notes": ["By Löwdin's projections, Sb's p orbital along the axis of Vzz holds 1.35 electrons, and the two across it 1.41 each on average. These counts move charge from anions to cations, so they compare only between sites with like neighbours, and to about 0.03 electron. In our tests an imbalance of under 0.2 electron followed the gradient poorly.", "At Ba and Zn, a coarser mesh of k-points may change the gradient by up to a quarter, or by 0.04 × 10²¹ V/m² where it is small."]}, "run_times": {"this_property": ["r²SCAN+rVV10 single point with electric field gradients, 2 runs (14 atoms): 10 s (504 k-points) and 14 s (275 k-points) on 16 vCPUs.", "r²SCAN+rVV10 single point (14 atoms, 275 k-points): 24 s on 16 vCPUs (Intel Xeon).", "Together these used 13 vCPU-minutes."]}}